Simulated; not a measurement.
{"material": "amorphous Hf₅₅Ti₄₅ oxide", "nominal_atomic_percent": {"Hf": 18.33, "O": 66.67, "Ti": 15.0}, "how_its_cells_were_made": "The learned potential PET-MAD-S 1.6 cooled 6 melts of about 100 atoms (starting temperature 3800 to 4400 K) at 84 to 96 K/ps, with its pressure corrected to DFT's, to 45% of their starting temperature, and then to 300 K in a few ps. VASP, in r²SCAN+rVV10 without spin, then relaxed each glass's atoms and volume at 0 K. Springs kept the hot anions from pairing. So fast a quench leaves more disorder than a real glass has, and the composition may really crystallise or unmix.", "cell": "Number 5 of 6. One cell's values scatter about the glass's.", "atoms_in_the_cell": {"Hf": 18, "O": 66, "Ti": 15}, "structure": {"method": "A learned potential's quench, last relaxed in r²SCAN+rVV10 by our DFT code.", "cubic_cell_side_angstrom": 10.563, "positions_angstrom": {"Hf": [[8.86, 4.66, 10.19], [9.72, 6.75, 6.91], [6.14, 2.31, 9.87], [6.81, 8.45, 4.63], [2.2, 4.79, 5.35], [1.31, 7.73, 2.85], [5.46, 0.13, 2.42], [8.91, 10.16, 2.62], [6.74, 3.04, 4.84], [8.05, 2.53, 2.05], [8.72, 0.42, 9.46], [7.19, 7.95, 0.84], [6.62, 8.25, 7.88], [0.99, 2.93, 0.32], [3.4, 3.39, 8.28], [3.83, 8.01, 4.53], [5.34, 0.53, 7.14], [10.41, 2.28, 4.74]], "O": [[0.36, 9.56, 2.63], [2.53, 3.12, 1.58], [5.41, 7.42, 5.92], [9.74, 3.52, 1.24], [9.01, 10.04, 7.7], [0.23, 8.19, 5.96], [6.02, 5.02, 4.75], [3.28, 7.76, 2.39], [8.79, 6.54, 0.15], [2.83, 4.87, 9.57], [5.16, 4.05, 9.41], [2.36, 6.54, 4.41], [4.86, 9.29, 8.09], [4.28, 1.52, 3.42], [7.11, 1.11, 3.3], [0.67, 4.07, 4.25], [3.52, 3.76, 4.13], [10.16, 3.08, 6.59], [9.35, 5.66, 5.32], [6.23, 3.49, 2.88], [4.62, 1.83, 8.48], [3.48, 0.42, 6.21], [9.05, 8.62, 1.31], [2.51, 7.29, 8.58], [8.12, 1.73, 5.93], [4.13, 7.2, 10.37], [1.12, 5.48, 7.06], [2.75, 9.7, 9.98], [6.76, 9.83, 6.28], [3.32, 10.27, 1.97], [5.12, 9.57, 4.2], [6.94, 4.01, 6.69], [5.39, 9.22, 0.86], [1.21, 0.94, 0.96], [0.32, 4.6, 9.85], [6.29, 6.17, 0.81], [7.06, 9.13, 2.61], [4.45, 4.91, 1.72], [10.36, 9.71, 9.93], [8.16, 0.77, 0.87], [8.66, 3.4, 3.94], [8.64, 9.42, 4.51], [10.38, 1.58, 9.57], [4.0, 4.97, 6.8], [2.16, 2.17, 9.33], [5.28, 2.05, 5.76], [2.52, 2.95, 6.42], [5.58, 7.14, 3.45], [2.16, 9.3, 4.18], [10.49, 7.15, 8.8], [1.56, 10.09, 7.82], [7.54, 8.74, 9.6], [1.74, 1.51, 4.08], [9.77, 1.38, 2.99], [0.02, 6.3, 2.8], [10.55, 0.37, 5.62], [5.33, 1.72, 1.02], [6.11, 6.39, 8.22], [7.92, 5.82, 2.86], [6.75, 0.67, 8.75], [7.3, 3.61, 0.48], [8.88, 5.13, 8.14], [8.21, 2.64, 8.97], [1.2, 7.65, 0.77], [7.96, 7.59, 6.48], [2.93, 8.47, 6.35]], "Ti": [[4.71, 5.52, 10.56], [1.73, 0.32, 2.62], [1.41, 5.87, 8.81], [3.64, 8.67, 0.79], [4.08, 3.16, 2.46], [1.28, 0.35, 9.54], [5.67, 5.57, 6.58], [9.52, 5.16, 3.66], [3.03, 8.89, 8.18], [1.34, 9.55, 5.92], [10.21, 7.93, 10.51], [3.4, 1.84, 5.12], [6.12, 5.51, 2.83], [8.62, 3.45, 7.37], [8.7, 10.55, 6.06]]}}, "density": {"method": "The volume that VASP's r²SCAN+rVV10 gave after the learned potential's quench.", "known_error": "It was 4% from the measured density (root mean square) in 45 oxide glasses and dense films.", "g_per_cm3": 7.03}, "thermal_conductivity": {"method": "Calculated by the harmonic theory of Allen and Feldman, in r²SCAN+rVV10 without spin, by our plane-wave PAW DFT code. That relaxed the cell's atoms again at its volume, to 0.003 eV/Å, and found its force constants by perturbation theory, at 500 eV and Γ. They were interpolated to 4×4×4 wavevectors, with the long-ranged forces of the Born charges. A mode's diffusivity sums its couplings to the others by the heat flux, and we gave that sum's delta function a Gaussian's standard deviation of 1.2 meV, which is four spacings of the lower half of the modes. The modes have Bose–Einstein statistics, and the structure is frozen at every temperature. Anharmonicity, the long free paths of sound waves, any electrons' heat and a film's interfaces are left out.", "known_error": "It usually reads low, and it failed its check on films. For about 55 bulk oxide glasses at room temperature, it gave a median 0.8 of the measured value, and 0.65 to 1.1 for eight in ten. About a quarter of those were measured as diffusivities, which we multiplied by our own heat capacities. For 19 oxide and nitride films the median was 0.8 too, but that range was 0.5 to 1.6, and it predicted the changes between one laboratory's films no better than assuming none. In–Zn and In–Ga–Zn oxides read 0.45 to 0.75, and no oxide of Hf or Zr could be checked. Other temperatures are nearly unchecked, and the cold values can be much lower still, as Si₃N₄'s was at 100 K.", "at_300_k_w_per_m_k": 0.914, "along_x_y_and_z_at_300_k_w_per_m_k": [0.912, 0.904, 0.926], "by_temperature_w_per_m_k": {"100 K": 0.42, "150 K": 0.598, "200 K": 0.736, "250 K": 0.839, "300 K": 0.914, "400 K": 1.01, "500 K": 1.06, "600 K": 1.1}}, "dielectric_response": {"method": "Perturbation theory in r²SCAN+rVV10 by our DFT code, on a shifted 2×2×2 mesh, with the ions' part from the harmonic modes at Γ. One soft mode can dominate that part in a cell.", "known_error": "These weren't themselves checked against measurements. In 356 oxide cells both constants were a median 2% above those of a method in VASP, whose static constant erred by about 25% against measured oxides. That one was 1.6 to 1.8 times too high for five of nine films with much La or Zr, and only 0.4 to 0.6 of the four highest measured constants, those of Nb₂O₅, SrTa₂O₆, LaLuO₃ and a bismuth borate.", "electronic_dielectric_constant": 4.86, "static_dielectric_constant": 23.6, "mean_born_charges_e": {"Hf": 5.26, "O": -2.59, "Ti": 5.07}}, "run_times": ["r²SCAN+rVV10 relaxation, perturbation theory with a field and Allen–Feldman sums in our DFT code (99 atoms): 772 s on 16 vCPUs (AMD EPYC)."]}